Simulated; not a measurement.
{"property": "XPS core-level shifts at a defect", "host": "silicon", "formula": "Si", "space_group": "Fd-3m", "defect": "Au on a site of Si next to Se on a site of Si", "symbol": "Au_Si–Se_Si(-1)", "charge": -1, "series": ["Core-level shifts of Au in silicon", "Core-level shifts of Se in silicon", "Core-level shifts of the host's atoms around a guest on a site of Si next to Se on a site of Si in silicon"], "method": "Every value is calculated by DFT, and not measured, in the plane-wave PAW program VASP 6.6.1. The cell has 216 sites, on a lattice from r²SCAN in our DFT code, with one mean-value k-point, a cutoff of 320 eV and the PAW files Au, Se_GW and Si_GW. The start is the lowest state of this charge in an earlier search of many sites, shapes and spins, in r²SCAN and HSE06. Its relaxation is in the meta-GGA r²SCAN, as a closed shell. That state's bonds, charges and core levels are used to choose at most three atoms, within 5.5 Å of the defect. On that structure, r²SCAN, the screened hybrid HSE06 and the GGA PBEsol give each one's binding energy as the difference of two total energies (ΔSCF), without and with a whole core hole. Its electron leaves the cell, the valence electrons relax, and the atoms and the other core electrons are held. The hole has no spin, and there is no spin–orbit coupling. Such an energy holds a constant of the PAW file, so only its shift is given, from a reference in the same supercell. Our own code aligns each cell with the perfect one by its far atoms' core levels, and takes out the potential of a charged defect's images, as Kumagai and Oba's point charges (Phys. Rev. B 89, 195205) in the crystal's calculated static permittivity. The warm-ups start from neutral atoms' density, which in a charged cell draws a harmless warning from VASP's mixer (BRMIX).", "definitions": "A positive shift is to a higher binding energy. It's that between two peaks of one sample, with one Fermi level, in the limit of few defects. A defect that moves the Fermi level also moves all the peaks together, which isn't counted. A charged defect's own potential is counted, with no screening by free carriers or by a nearby defect of the other sign. The initial-state part is from the Kohn–Sham core level in the ground state, and the screening part is the rest, which is negative where the electrons screen the hole better than at the reference. The final state is the one that an SCF with a closed shell reached, and there are no satellites, widths or intensities. Few atoms lie beside a dilute defect, so a shift doesn't show that its peak could be seen. A small v is a vacancy.", "lab_check": "This method missed its lab check, whose mark was a mean miss of 25%. On 36 shifts of a host's atom with one or two known bonds changed, r²SCAN's mean miss was 0.63 eV, or 56% of the measured shifts' mean size (59% in HSE06 and 52% in PBEsol). Of the 34 that were measured at 0.3 eV or more, it gave 33 the right sign and 1 almost no shift, but it gave the smaller shift of Si–H in silicon the wrong sign. All are lines of O, C, Si, Ge or As, so no metal's line was checked, and none was measured at a lone defect in a bulk crystal. They are of the same bond at a surface, at an interface or in a film, where its strain, screening and charge differ. Our shift was too large in 13 of the 14 where our defect was charged (mostly O–H), and too small in 15 of the 22 where it was neutral. On 6 shifts between two forms of a guest, mostly in heavily doped or implanted samples, r²SCAN's mean miss was 2.55 eV (89%), with every sign right. Most of that miss is from two shifts in SiO₂ between forms of opposite charge, which it made about 2.5 times too large.", "known_error": "In our tests in r²SCAN, a cell about twice as large moved 35 shifts at 16 charged defects by a mean 0.02 eV (1.5% of their mean size) and at most 0.08, and 12 shifts at 6 neutral ones by a mean 0.04 eV (6%) and at most 0.15, at a deep defect in silicon. A cutoff of 600 eV with harder PAW files for the light elements moved 20 shifts by a mean 0.01 eV (0.7%). Like atoms' core levels in the perfect cells differ by up to 0.04 eV, and mostly by under 0.01, so a shift of under 0.1 eV means little. Searching 61 defects again, with three times the random moves, found a lower state at 7 of their 183 stable charges (4%).", "notes": ["Of the reference Au_Si(-1): In the search for starts, another spin was too close to this closed shell to tell which is lower.", "With one k-point, atoms that should be alike beside a deep defect in silicon can differ in their places and shifts, and the most shifted of them is the one given. ", "Au's PAW file holds its 5s and 5p shells frozen. It wasn't tested, but in our tests on gas molecules such files made W's and Pt's 4f shifts 31 and 4% larger than all-electron ΔSCF's in PySCF.", "In our tests on a few gas molecules, the frozen core of this PAW file for Si made Si 2p shifts about 10% larger than all-electron ΔSCF's in PySCF with bonds to F or Cl, and about 20% with bonds to O."], "lines": [{"line": "Au 4f", "atom": "Au1", "which": "the defect's own Au", "neighbours_in_r²SCAN": "3 Si at 2.34 Å and 1 Se at 2.73 Å", "against": "the line of Au_Si(-1) in the same crystal", "note": "With the hole in the reference the far atoms feel only part of the charge that they do of a hole in the perfect crystal (66% in r²SCAN and 55% in PBEsol). So some charge may have fallen towards that hole, or another final state may lie close by, and this shift is less sure.", "shift_eV": {"r²SCAN": -0.93, "HSE06": -1.05, "PBEsol": -0.77}, "agreement_between_methods": "The three methods agree on the sign. They span 0.28 eV, or 31% of their mean size.", "parts_in_r²SCAN_eV": {"initial_state": -1.08, "screening": 0.15}, "alignment_and_images_included_in_r²SCAN_eV": 0.02, "reference_sites_in_r²SCAN": [{"neighbours": "4 Si at 2.38 to 2.39 Å"}]}, {"line": "Se 3d", "atom": "Se2", "which": "the defect's own Se", "neighbours_in_r²SCAN": "3 Si at 2.42 Å and 1 Au at 2.73 Å", "against": "the line of Se_Si(0) in the same crystal", "note": "With the hole the lowest empty level lies only 0.02 eV in r²SCAN above the highest filled one, at this k-point. So some charge may have fallen towards that hole, or another final state may lie close by, and this shift is less sure. With the hole in the reference the far atoms feel only part of the charge that they do of a hole in the perfect crystal (64% in r²SCAN and 72% in HSE06). So some charge may have fallen towards that hole, or another final state may lie close by, and this shift is less sure.", "shift_eV": {"r²SCAN": 0.04, "HSE06": 0.08}, "no_value": {"PBEsol": "With the core hole, a level was partly filled."}, "agreement_between_methods": "The two methods agree that it's within 0.1 eV of zero. They span 0.04 eV.", "parts_in_r²SCAN_eV": {"initial_state": -0.17, "screening": 0.21}, "alignment_and_images_included_in_r²SCAN_eV": -0.21, "reference_sites_in_r²SCAN": [{"neighbours": "4 Si at 2.51 to 2.56 Å"}]}, {"line": "Si 2p", "atom": "Si4", "which": "the Si whose bonds the defect changes most, or one of several such, which is on or near a site of its own, 2.3 Å from the nearest part of the defect", "neighbours_in_r²SCAN": "3 Si at 2.32 to 2.33 Å and 1 Au at 2.34 Å", "against": "the line of Si in the perfect crystal", "shift_eV": {"r²SCAN": -1.06, "HSE06": -1.11, "PBEsol": -0.96}, "agreement_between_methods": "The three methods agree on the sign. They span 0.15 eV, or 14% of their mean size.", "parts_in_r²SCAN_eV": {"initial_state": -1.03, "screening": -0.03}, "alignment_and_images_included_in_r²SCAN_eV": -0.19, "reference_sites_in_r²SCAN": [{"neighbours": "4 Si at 2.36 Å"}]}], "structure_in_r²SCAN": {"shape": "One Au lies on a 4-fold site of Si, with 3 Si at 2.34 Å and 1 Se at 2.73 Å. One Se lies on a 4-fold site of Si, with 3 Si at 2.42 Å and 1 Au at 2.73 Å. Those two atoms are 2.73 Å apart.", "largest_force_eV_per_Å": 0.04, "triplet_above_the_closed_shell_at_this_structure_and_k_point_eV": 0.3, "nearest_and_most_shifted_atoms": {"columns": "atom, x, y and z (Å from the defect's middle), and initial-state shift (eV; Au 4f, Se 3d and Si 2p) from its own site in the perfect crystal, or for one of the defect's own atoms from its reference", "rows": ["Au1 -0.789 0.790 0.789 -1.08", "Se2 0.790 -0.789 -0.789 -0.17", "Si3 -2.020 -0.771 2.021 -0.97", "Si4 -2.029 2.017 -0.772 -1.03", "Si5 0.771 2.017 2.029 -1.02", "Si6 -0.660 -2.161 -2.157 +0.65", "Si7 2.158 -2.161 0.661 +0.65", "Si8 2.160 0.659 -2.160 +0.62", "Si9 -3.357 0.600 3.358 -0.49", "Si10 -3.362 3.360 0.595 -0.49", "Si11 -0.595 3.360 3.363 -0.49", "Si12 3.480 -3.482 -0.746 -0.05", "Si13 0.747 -3.482 -3.480 -0.05", "Si14 3.482 -0.747 -3.481 -0.05", "Si15 3.433 2.003 -0.684 -0.08", "Si16 0.685 2.003 -3.433 -0.08"]}, "references": {"Au_Si(-1)": "One Au lies on a 4-fold site of Si, with 4 Si at 2.38 to 2.39 Å.", "Se_Si(0)": "One Se lies on a 4-fold site of Si, with 4 Si at 2.51 to 2.56 Å."}, "primitive_cell_Å": ["0.0000 2.7221 -2.7221", "-2.7221 -2.7221 0.0000", "0.0000 2.7221 2.7221"], "supercell_matrix": [[-3, -6, -3], [-3, 0, 3], [-3, 0, -3]], "nearest_image_Å": 16.3}, "run_times": ["r²SCAN relaxation in VASP, with core levels and a triplet's single point, 3 runs (216 atoms): 715 to 964 s each on 16 vCPUs (AMD EPYC).", "r²SCAN relaxation of the perfect cell in VASP, with core levels and Bader charges (216 atoms): 466 s on 16 vCPUs (AMD EPYC).", "r²SCAN single point in VASP, and its Bader charges in critic2 (216 atoms): 447 s on 16 vCPUs (Intel Xeon).", "r²SCAN single points without a core hole and with each, in VASP, from a semilocal warm-up, 4 runs (216 atoms): 488 to 3,163 s each on 16 vCPUs (AMD EPYC, Intel Xeon).", "HSE06 single point without a core hole, in VASP, from a semilocal warm-up, 4 runs (216 atoms): 883 to 1,409 s each on 16 vCPUs (AMD EPYC).", "HSE06 single point with a core hole, in VASP, from a semilocal warm-up, 6 runs (216 atoms): 753 to 1,658 s each on 16 vCPUs (AMD EPYC, Intel Xeon).", "PBEsol single points without a core hole and with each, in VASP, from a semilocal warm-up, 4 runs (216 atoms): 297 to 1,179 s each on 16 vCPUs (AMD EPYC, Intel Xeon).", "PBEsol single point without a core hole, in VASP, from a semilocal warm-up (216 atoms): 156 s on 16 vCPUs (AMD EPYC)."]}